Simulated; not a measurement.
{"formula": "PbCu2SiS4", "space_group": "P3_221", "property": "Bader charges", "method": {"name": "r²SCAN, with Bader's analysis of the density", "program": "our DFT code", "known_error": "In our tests on over 100 crystals, our DFT code's and VASP's mean charges of an element differed by 0.01 e in the median, and by about 0.3 e at most, in perchlorates, where our DFT code's match a calculation with all the electrons."}, "notes": ["A Bader charge is not an oxidation state: in a salt it's usually smaller, and in an alloy it also counts how the atoms share the space.", "Our own script averages the atoms' charges, and gives any maximum of the density on a bond between two like atoms of a non-metal or metalloid to those atoms.", "The values leave out spin–orbit coupling.", "The remaining notes are on the crystal's structure and ground state.", "r²SCAN puts Cu's and Ag's filled d levels too high, so such a compound's gap is typically 0.6 to 1.1 eV too narrow, and can close.", "With spin–orbit coupling a gap in r²SCAN is usually too narrow, so it needn't be nearer the real one than the gap without."], "values": {"mean_charges_e": {"Pb": 1.18, "Cu": 0.53, "Si": 2.65, "S": -1.22}, "mean_basin_volumes_Å3": {"Pb": 24.1, "Cu": 14.1, "Si": 5.9, "S": 25.5}}, "structure": {"cell": {"a": 6.056, "c": 15.127}, "sites": [["Pb", "3a", 0.4683, 0, "2/3"], ["Cu", "6c", 0.0873, 0.4298, 0.5776], ["Si", "3b", 0.2787, 0, "1/6"], ["S", "6c", 0.028, 0.5082, 0.9445], ["S", "6c", 0.0959, 0.7698, 0.5019]], "relaxed_in": "r²SCAN", "starting_structure": "a calculated one from the Materials Project"}, "ground_state": {"method": "r²SCAN", "program": "our DFT code", "energy_above_hull_meV_per_atom": 17, "magnetic_order": "none"}, "run_times": {"this_property": ["Our DFT code, r²SCAN single point with Bader charges (24 atoms, 72 k-points): 64 s on 4 vCPUs (AMD EPYC)."]}}